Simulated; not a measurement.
{"formula": "Sr3Rh2Zn4", "space_group": "C2/m", "property": "orbital make-up of the electronic states", "method": {"name": "r²SCAN, with Löwdin's projections of the states", "program": "our DFT code", "known_error": "In our tests on 61 crystals, our DFT code and VASP agreed within 0.05 eV on a centre and 1 point on a share nine times in ten, but another choice of orbitals often changes a share by 10 to 60% of itself, and typically moves a centre by 0.1 eV, or by 0.3 for an early metal's d and 0.7 for a metal's p."}, "notes": ["Our DFT code projects the states on free atoms' orbitals, made orthogonal by Löwdin's method, and our own script averages over energy, so counts and shares are approximate.", "A shell's centre is the mean energy of the middle 80% of its filled states, over all its element's atoms, and its marks are the means around their 10% and 90% points. Its count includes its share of the bonds, so a formally empty shell has one too.", "In our tests against measurement (in arXiv:1505.05245 and arXiv:2007.11150), r²SCAN put the d states of Zn and Cd 1.6 to 3.2 eV too high.", "Energies are from the Fermi level, and states are counted down to −12 eV, or −17 for Zn 3d. A shell may have gaps between its marks, so its centre is a mean and needn't be a level. Weight in a distant band can pull a mark far out, and the centre too.", "Densities of states are of both spins, and are converged to about 5%, except beside narrow peaks and in dips. Those at the Fermi level are averaged over about 0.1 eV, so beside a steep edge they take in its tail.", "The empty d shell of Sr is projected on for the shares, and not for the counts.", "The d shell of Sr is wide enough to take in part of the neighbours' states, so its weight at the Fermi level can be too high."], "caution": "Some of these results are doubtful; see the notes after them.", "structure": {"cell": {"a": 11.557, "b": 4.338, "c": 8.686, "beta": 100.94}, "sites": [["Sr", "2a", 0, 0, 0], ["Sr", "4i", 0.3269, 0, 0.3444], ["Rh", "4i", 0.3942, 0, 0.724], ["Zn", "4i", 0.0514, 0, 0.3781], ["Zn", "4i", 0.2816, 0, 0.9369]], "relaxed_in": "r²SCAN", "starting_structure": "a calculated one from the Alexandria database"}, "values": {"filled_shells": {"Rh 4d": {"electrons_per_atom": 9.0, "centre_eV": -1.8, "lower_mark_eV": -2.9, "upper_mark_eV": -1.1}, "Zn 3d": {"electrons_per_atom": 10.0, "centre_eV": -7.42, "lower_mark_eV": -7.7, "upper_mark_eV": -7.2}}, "states_at_the_fermi_level_per_eV_per_atom": 0.46, "mean_states_per_eV_per_atom_in_ranges_from_the_fermi_level": {"−1.5 to 0 eV": 0.64, "−0.3 to 0 eV": 0.39, "0 to 0.3 eV": 0.57, "0 to 1.5 eV": 0.63}, "shares_at_the_fermi_level_percent": {"Sr 4d": 30, "Rh 4d": 20, "Zn 3d": 1, "the rest": 49}, "states_at_the_fermi_level_per_eV_per_atom_of_its_element": {"Sr 4d": 0.42, "Rh 4d": 0.41, "Zn 3d": 0.009}}, "ground_state": {"method": "r²SCAN", "program": "our DFT code", "energy_above_hull_meV_per_atom": 53, "magnetic_order": "none"}, "notes_on_the_results": {"notes": ["Within 1.5 eV of the Fermi level the density of states, per eV and atom and averaged over about 0.1 eV, is highest (2.35) at the lower end of that range. Within 1.5 eV of the Fermi level it is lowest (0.36) at −0.30 eV.", "The rest of the states lies in shells that aren't named, such as most elements' outer s, or in no orbital, as between the atoms. At the Fermi level it is so large that the named shells are a poor description. Most metals' empty p shells aren't projected on, so their neighbours' counts and shares take in part of that weight."]}, "run_times": {"this_property": ["Our DFT code, r²SCAN single point with density of states, 2 runs (9 atoms, 324 k-points, 2,048-point k-mesh for the density of states): 45 to 56 s each on 16 vCPUs (AMD EPYC).", "Of these, the runs added for the analysis of the shells (methods run: r²SCAN) used 15 vCPU-minutes.", "Of these, the runs added for the analysis of the Fermi level (methods run: r²SCAN) used 12 vCPU-minutes.", "A calculation may also rest on runs that weren't added for it."]}}